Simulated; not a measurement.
{"series": "Guests in V₂AlC, on the Al site", "what_changes": "the guest", "about": "These values are gathered from the members' own records, and the series may have further members that aren't given here. A pair of members is compared in the methods that have both. The methods disagree on it if two put it in opposite orders, each by more than any stated margin, and it's otherwise too close to tell if one is within that margin. Signs are counted likewise. A percentage is null where the mean size is within the margin. Agreement between methods doesn't show that they're right.", "quantities": [{"quantity": "the solution energy from the guest's element, with the replaced atom going to its own pure element, in eV", "methods_and_checks": ["Calculated in the DFT code at 0 K, at r²SCAN's structures, which began from a learned potential's search. The other methods are single points. These solution energies haven't been checked against measurements."], "members": [{"member": "Li", "r²SCAN": 1.39, "PBEsol": 1.33, "RPBE": 1.21, "optB86b-vdW": 1.31}, {"member": "Be", "r²SCAN": 1.03, "PBEsol": 1.0, "RPBE": 0.95, "optB86b-vdW": 0.99}, {"member": "Na", "r²SCAN": 3.16, "PBEsol": 3.1, "RPBE": 3.02, "optB86b-vdW": 3.0}, {"member": "Mg", "r²SCAN": 1.18, "PBEsol": 1.15, "RPBE": 1.09, "optB86b-vdW": 1.13}, {"member": "Si", "r²SCAN": 0.07, "PBEsol": -0.21, "RPBE": 0.02, "optB86b-vdW": -0.07}, {"member": "K", "r²SCAN": 6.22, "PBEsol": 5.79, "RPBE": 5.97, "optB86b-vdW": 5.62}, {"member": "Ca", "r²SCAN": 3.16, "PBEsol": 2.91, "RPBE": 2.98, "optB86b-vdW": 2.79}, {"member": "Sc", "r²SCAN": 0.96, "PBEsol": 0.95, "RPBE": 0.94, "optB86b-vdW": 0.9}, {"member": "Ti", "r²SCAN": 0.51, "PBEsol": 0.59, "RPBE": 0.55, "optB86b-vdW": 0.57}, {"member": "Cr", "r²SCAN": 1.45, "PBEsol": 1.62, "RPBE": 1.38, "optB86b-vdW": 1.56}, {"member": "Mn", "r²SCAN": 0.79, "PBEsol": 1.25, "RPBE": 0.92, "optB86b-vdW": 1.15}, {"member": "Fe", "r²SCAN": 1.08, "PBEsol": 1.17, "RPBE": 0.99, "optB86b-vdW": 1.12}, {"member": "Co", "r²SCAN": 1.08, "PBEsol": 1.15, "RPBE": 0.99, "optB86b-vdW": 1.11}, {"member": "Ni", "r²SCAN": 0.9, "PBEsol": 0.76, "RPBE": 0.65, "optB86b-vdW": 0.74}, {"member": "Cu", "r²SCAN": 0.99, "PBEsol": 0.91, "RPBE": 0.82, "optB86b-vdW": 0.9}, {"member": "Zn", "r²SCAN": 0.55, "RPBE": 0.5, "optB86b-vdW": 0.5}, {"member": "Ga", "r²SCAN": 0.04, "PBEsol": -0.07, "RPBE": 0.05, "optB86b-vdW": 0.0}, {"member": "Ge", "r²SCAN": 0.21, "PBEsol": -0.08, "RPBE": 0.15, "optB86b-vdW": 0.01}, {"member": "Y", "r²SCAN": 2.33, "PBEsol": 2.13, "RPBE": 2.13, "optB86b-vdW": 2.07}, {"member": "Zr", "r²SCAN": 1.05, "PBEsol": 1.04, "RPBE": 1.0, "optB86b-vdW": 1.01}, {"member": "Nb", "r²SCAN": 0.9, "PBEsol": 1.02, "RPBE": 0.92, "optB86b-vdW": 0.98}, {"member": "Mo", "r²SCAN": 1.11, "PBEsol": 1.17, "RPBE": 1.08, "optB86b-vdW": 1.13}, {"member": "Ru", "r²SCAN": 0.66, "PBEsol": 0.69, "RPBE": 0.56, "optB86b-vdW": 0.66}, {"member": "Rh", "r²SCAN": 0.19, "PBEsol": 0.16, "RPBE": 0.05, "optB86b-vdW": 0.16}, {"member": "Pd", "r²SCAN": 0.29, "PBEsol": 0.14, "RPBE": 0.12, "optB86b-vdW": 0.19}, {"member": "Ag", "r²SCAN": 1.41, "PBEsol": 1.16, "RPBE": 1.22, "optB86b-vdW": 1.22}, {"member": "Cd", "r²SCAN": 1.3, "PBEsol": 1.11, "RPBE": 1.25, "optB86b-vdW": 1.17}, {"member": "In", "r²SCAN": 0.84, "PBEsol": 0.74, "RPBE": 0.93, "optB86b-vdW": 0.84}, {"member": "Sn", "r²SCAN": 0.6, "PBEsol": 0.44, "RPBE": 0.61, "optB86b-vdW": 0.54}, {"member": "Sb", "r²SCAN": 0.83, "PBEsol": 0.54, "RPBE": 0.78, "optB86b-vdW": 0.67}, {"member": "La", "note": "Its own record lists a doubt.", "r²SCAN": 3.78, "PBEsol": 3.36, "RPBE": 3.4, "optB86b-vdW": 3.32}, {"member": "Hf", "r²SCAN": 0.92, "PBEsol": 0.95, "RPBE": 0.93, "optB86b-vdW": 0.92}, {"member": "Ta", "r²SCAN": 0.92, "PBEsol": 1.03, "RPBE": 0.95, "optB86b-vdW": 0.99}, {"member": "W", "r²SCAN": 1.35, "PBEsol": 1.39, "RPBE": 1.32, "optB86b-vdW": 1.34}, {"member": "Re", "r²SCAN": 0.96, "PBEsol": 1.06, "RPBE": 0.97, "optB86b-vdW": 1.01}, {"member": "Os", "r²SCAN": 0.79, "PBEsol": 0.85, "RPBE": 0.74, "optB86b-vdW": 0.79}, {"member": "Ir", "r²SCAN": 0.03, "PBEsol": 0.05, "RPBE": -0.05, "optB86b-vdW": 0.02}, {"member": "Pt", "r²SCAN": -0.37, "RPBE": -0.46, "optB86b-vdW": -0.39}, {"member": "Au", "r²SCAN": 0.53, "PBEsol": 0.34, "RPBE": 0.39, "optB86b-vdW": 0.4}, {"member": "Bi", "note": "Its own record lists a doubt.", "r²SCAN": 2.0, "PBEsol": 1.62, "RPBE": 1.88, "optB86b-vdW": 1.72}]}, {"quantity": "the migration barrier of the guest and a vacancy as a pair, along the easiest direction, in eV", "methods_and_checks": ["Calculated in the DFT code at 0 K, at r²SCAN's structures, which began from a learned potential's search. The other methods are single points. In compounds, activation energies were on average 51% off the measured ones, and 9 of 10 were too high. That misses our mark for the values."], "members": [{"member": "Li", "r²SCAN": 0.89, "PBEsol": 0.84, "RPBE": 0.79, "optB86b-vdW": 0.81}, {"member": "Be", "r²SCAN": 0.88, "PBEsol": 0.83, "RPBE": 0.78, "optB86b-vdW": 0.79}, {"member": "Na", "r²SCAN": 0.84, "PBEsol": 0.8, "RPBE": 0.74, "optB86b-vdW": 0.79}, {"member": "Mg", "r²SCAN": 0.92, "PBEsol": 0.85, "RPBE": 0.8, "optB86b-vdW": 0.82}, {"member": "Al (the host's own)", "r²SCAN": 0.82, "PBEsol": 0.78, "RPBE": 0.73, "optB86b-vdW": 0.74}, {"member": "Si", "r²SCAN": 0.91, "PBEsol": 0.85, "RPBE": 0.8, "optB86b-vdW": 0.8}, {"member": "K", "r²SCAN": 1.44, "PBEsol": 1.23, "RPBE": 1.09, "optB86b-vdW": 1.14}, {"member": "Ca", "note": "A host atom's hop limits the path, and atoms can take wrong sites well under its top. Cycles with two host atoms on wrong sites weren't tried, so the barrier is an upper bound. Its own record lists a doubt.", "r²SCAN": 0.75, "PBEsol": 0.72, "RPBE": 0.67, "optB86b-vdW": 0.68}, {"member": "Sc", "note": "A host atom's hop limits the path, and atoms can take wrong sites well under its top. Cycles with two host atoms on wrong sites weren't tried, so the barrier is an upper bound. Its own record lists a doubt.", "r²SCAN": 0.91, "PBEsol": 0.88, "RPBE": 0.83, "optB86b-vdW": 0.85}, {"member": "Ti", "r²SCAN": 1.1, "PBEsol": 1.01, "RPBE": 0.99, "optB86b-vdW": 1.01}, {"member": "Cr", "r²SCAN": 1.02, "PBEsol": 1.07, "RPBE": 0.95, "optB86b-vdW": 1.01}, {"member": "Mn", "r²SCAN": 0.97, "PBEsol": 0.96, "RPBE": 0.87, "optB86b-vdW": 0.91}, {"member": "Fe", "r²SCAN": 0.97, "PBEsol": 0.94, "RPBE": 0.87, "optB86b-vdW": 0.9}, {"member": "Co", "r²SCAN": 1.02, "PBEsol": 0.88, "RPBE": 0.83, "optB86b-vdW": 0.82}, {"member": "Ni", "r²SCAN": 0.88, "PBEsol": 0.87, "RPBE": 0.79, "optB86b-vdW": 0.8}, {"member": "Cu", "r²SCAN": 0.88, "PBEsol": 0.84, "RPBE": 0.78, "optB86b-vdW": 0.79}, {"member": "Zn", "r²SCAN": 0.83, "PBEsol": 0.79, "RPBE": 0.73, "optB86b-vdW": 0.75}, {"member": "Ga", "r²SCAN": 0.84, "PBEsol": 0.79, "RPBE": 0.73, "optB86b-vdW": 0.74}, {"member": "Ge", "r²SCAN": 0.91, "PBEsol": 0.85, "RPBE": 0.8, "optB86b-vdW": 0.8}, {"member": "Y", "note": "A host atom's hop limits the path, and atoms can take wrong sites well under its top. Cycles with two host atoms on wrong sites weren't tried, so the barrier is an upper bound. Its own record lists a doubt.", "r²SCAN": 0.91, "PBEsol": 0.6, "RPBE": 0.7, "optB86b-vdW": 0.71}, {"member": "Zr", "note": "A host atom's hop limits the path, and atoms can take wrong sites well under its top. Cycles with two host atoms on wrong sites weren't tried, so the barrier is an upper bound. Its own record lists a doubt.", "r²SCAN": 0.92, "PBEsol": 0.83, "RPBE": 0.81, "optB86b-vdW": 0.82}, {"member": "Nb", "r²SCAN": 1.21, "PBEsol": 1.05, "RPBE": 1.05, "optB86b-vdW": 1.05}, {"member": "Mo", "r²SCAN": 1.34, "PBEsol": 1.21, "RPBE": 1.17, "optB86b-vdW": 1.17}, {"member": "Ru", "r²SCAN": 1.13, "PBEsol": 1.11, "RPBE": 1.02, "optB86b-vdW": 1.03}, {"member": "Rh", "r²SCAN": 1.01, "PBEsol": 1.01, "RPBE": 0.92, "optB86b-vdW": 0.93}, {"member": "Pd", "r²SCAN": 0.92, "PBEsol": 0.92, "RPBE": 0.82, "optB86b-vdW": 0.85}, {"member": "Ag", "r²SCAN": 0.82, "PBEsol": 0.77, "RPBE": 0.72, "optB86b-vdW": 0.74}, {"member": "Cd", "r²SCAN": 0.83, "PBEsol": 0.78, "RPBE": 0.74, "optB86b-vdW": 0.74}, {"member": "In", "r²SCAN": 0.83, "PBEsol": 0.78, "RPBE": 0.74, "optB86b-vdW": 0.74}, {"member": "Sn", "r²SCAN": 0.85, "PBEsol": 0.81, "RPBE": 0.77, "optB86b-vdW": 0.77}, {"member": "Sb", "r²SCAN": 0.91, "PBEsol": 0.88, "RPBE": 0.83, "optB86b-vdW": 0.84}, {"member": "La", "note": "Its own record lists a doubt.", "r²SCAN": 1.54, "PBEsol": 1.34, "RPBE": 1.23, "optB86b-vdW": 1.28}, {"member": "Hf", "r²SCAN": 1.02, "PBEsol": 0.88, "RPBE": 0.87, "optB86b-vdW": 0.87}, {"member": "Ta", "r²SCAN": 1.36, "PBEsol": 1.19, "RPBE": 1.18, "optB86b-vdW": 1.18}, {"member": "W", "r²SCAN": 1.52, "PBEsol": 1.37, "RPBE": 1.33, "optB86b-vdW": 1.33}, {"member": "Re", "r²SCAN": 1.51, "PBEsol": 1.39, "RPBE": 1.32, "optB86b-vdW": 1.33}, {"member": "Os", "r²SCAN": 1.4, "PBEsol": 1.34, "RPBE": 1.24, "optB86b-vdW": 1.26}, {"member": "Ir", "r²SCAN": 1.21, "PBEsol": 1.19, "RPBE": 1.08, "optB86b-vdW": 1.1}, {"member": "Pt", "r²SCAN": 1.0, "PBEsol": 1.01, "RPBE": 0.89, "optB86b-vdW": 0.92}, {"member": "Au", "r²SCAN": 0.79, "PBEsol": 0.76, "RPBE": 0.7, "optB86b-vdW": 0.7}, {"member": "Bi", "note": "Its own record lists a doubt.", "r²SCAN": 0.94, "PBEsol": 0.89, "RPBE": 0.84, "optB86b-vdW": 0.84}], "agreement": {"margin": 0.05, "PBEsol against r²SCAN": {"on_each_member's_sign": {"agree": 41, "disagree": 0}, "on_each_pair's_order": {"agree": 580, "disagree": 12, "too_close_to_tell": 228}, "mean_difference": -0.0698, "mean_absolute_difference_as_percent_of_the_mean_size": 7.1, "mean_absolute_difference_in_changes_between_members_as_percent_of_their_mean_size": 30.9}, "RPBE against r²SCAN": {"on_each_member's_sign": {"agree": 41, "disagree": 0}, "on_each_pair's_order": {"agree": 601, "disagree": 3, "too_close_to_tell": 216}, "mean_difference": -0.127, "mean_absolute_difference_as_percent_of_the_mean_size": 12.5, "mean_absolute_difference_in_changes_between_members_as_percent_of_their_mean_size": 23.6}, "optB86b-vdW against r²SCAN": {"on_each_member's_sign": {"agree": 41, "disagree": 0}, "on_each_pair's_order": {"agree": 592, "disagree": 2, "too_close_to_tell": 226}, "mean_difference": -0.112, "mean_absolute_difference_as_percent_of_the_mean_size": 11.0, "mean_absolute_difference_in_changes_between_members_as_percent_of_their_mean_size": 25.4}}}, {"quantity": "the activation energy at a fixed concentration of vacancies, in eV", "methods_and_checks": ["Calculated in the DFT code at 0 K, at r²SCAN's structures, which began from a learned potential's search. The other methods are single points. In compounds, activation energies were on average 51% off the measured ones, and 9 of 10 were too high. That misses our mark for the values."]}, {"quantity": "the binding energy of the lowest pair of the guest and a vacancy, positive where they attract, in eV", "methods_and_checks": ["Calculated in the DFT code at 0 K, at r²SCAN's structures, which began from a learned potential's search. The other methods are single points. In compounds, activation energies were on average 51% off the measured ones, and 9 of 10 were too high. That misses our mark for the values."], "members": [{"member": "Li", "r²SCAN": -0.12, "PBEsol": -0.11, "RPBE": -0.11, "optB86b-vdW": -0.11}, {"member": "Be", "r²SCAN": -0.07, "PBEsol": -0.07, "RPBE": -0.07, "optB86b-vdW": -0.07}, {"member": "Na", "r²SCAN": -0.08, "PBEsol": -0.07, "RPBE": -0.06, "optB86b-vdW": -0.07}, {"member": "Mg", "r²SCAN": -0.05, "PBEsol": -0.04, "RPBE": -0.04, "optB86b-vdW": -0.04}, {"member": "Si", "r²SCAN": 0.23, "PBEsol": 0.19, "RPBE": 0.18, "optB86b-vdW": 0.18}, {"member": "K", "r²SCAN": 1.15, "PBEsol": 0.93, "RPBE": 0.83, "optB86b-vdW": 0.86}, {"member": "Ca", "note": "A host atom's hop limits the path, and atoms can take wrong sites well under its top. Cycles with two host atoms on wrong sites weren't tried, so the barrier is an upper bound. Its own record lists a doubt.", "r²SCAN": 0.15, "PBEsol": 0.13, "RPBE": 0.11, "optB86b-vdW": 0.08}, {"member": "Sc", "note": "A host atom's hop limits the path, and atoms can take wrong sites well under its top. Cycles with two host atoms on wrong sites weren't tried, so the barrier is an upper bound. Its own record lists a doubt.", "r²SCAN": 0.0, "PBEsol": 0.0, "RPBE": 0.0, "optB86b-vdW": 0.0}, {"member": "Ti", "r²SCAN": -0.01, "PBEsol": -0.02, "RPBE": -0.02, "optB86b-vdW": -0.02}, {"member": "Cr", "r²SCAN": -0.03, "PBEsol": -0.03, "RPBE": -0.04, "optB86b-vdW": -0.03}, {"member": "Mn", "r²SCAN": -0.06, "PBEsol": -0.06, "RPBE": -0.06, "optB86b-vdW": -0.06}, {"member": "Fe", "r²SCAN": -0.08, "PBEsol": -0.07, "RPBE": -0.07, "optB86b-vdW": -0.08}, {"member": "Co", "r²SCAN": -0.07, "PBEsol": -0.07, "RPBE": -0.07, "optB86b-vdW": -0.07}, {"member": "Ni", "r²SCAN": -0.12, "PBEsol": -0.11, "RPBE": -0.11, "optB86b-vdW": -0.11}, {"member": "Cu", "r²SCAN": -0.11, "PBEsol": -0.1, "RPBE": -0.09, "optB86b-vdW": -0.1}, {"member": "Zn", "r²SCAN": -0.05, "PBEsol": -0.05, "RPBE": -0.05, "optB86b-vdW": -0.05}, {"member": "Ga", "r²SCAN": 0.08, "PBEsol": 0.06, "RPBE": 0.07, "optB86b-vdW": 0.06}, {"member": "Ge", "r²SCAN": 0.29, "PBEsol": 0.24, "RPBE": 0.24, "optB86b-vdW": 0.24}, {"member": "Y", "note": "A host atom's hop limits the path, and atoms can take wrong sites well under its top. Cycles with two host atoms on wrong sites weren't tried, so the barrier is an upper bound. Its own record lists a doubt.", "PBEsol": 0.13, "RPBE": 0.22, "optB86b-vdW": 0.24}, {"member": "Zr", "note": "A host atom's hop limits the path, and atoms can take wrong sites well under its top. Cycles with two host atoms on wrong sites weren't tried, so the barrier is an upper bound. Its own record lists a doubt.", "r²SCAN": 0.03, "PBEsol": 0.02, "RPBE": 0.02, "optB86b-vdW": 0.02}, {"member": "Nb", "r²SCAN": 0.0, "PBEsol": -0.01, "RPBE": -0.01, "optB86b-vdW": -0.01}, {"member": "Mo", "r²SCAN": -0.02, "PBEsol": -0.03, "RPBE": -0.04, "optB86b-vdW": -0.03}, {"member": "Ru", "r²SCAN": -0.04, "PBEsol": -0.06, "RPBE": -0.06, "optB86b-vdW": -0.06}, {"member": "Rh", "r²SCAN": -0.06, "PBEsol": -0.07, "RPBE": -0.08, "optB86b-vdW": -0.08}, {"member": "Pd", "r²SCAN": -0.11, "PBEsol": -0.1, "RPBE": -0.1, "optB86b-vdW": -0.1}, {"member": "Ag", "r²SCAN": -0.09, "PBEsol": -0.07, "RPBE": -0.07, "optB86b-vdW": -0.07}, {"member": "Cd", "r²SCAN": 0.02, "PBEsol": 0.02, "RPBE": 0.04, "optB86b-vdW": 0.01}, {"member": "In", "r²SCAN": 0.19, "PBEsol": 0.17, "RPBE": 0.18, "optB86b-vdW": 0.17}, {"member": "Sn", "r²SCAN": 0.38, "PBEsol": 0.34, "RPBE": 0.34, "optB86b-vdW": 0.33}, {"member": "Sb", "r²SCAN": 0.59, "PBEsol": 0.52, "RPBE": 0.51, "optB86b-vdW": 0.51}, {"member": "La", "note": "Its own record lists a doubt.", "r²SCAN": 1.57, "PBEsol": 1.36, "RPBE": 1.23, "optB86b-vdW": 1.29}, {"member": "Hf", "r²SCAN": 0.03, "PBEsol": 0.02, "RPBE": 0.02, "optB86b-vdW": 0.02}, {"member": "Ta", "r²SCAN": 0.01, "PBEsol": 0.0, "RPBE": 0.0, "optB86b-vdW": 0.0}, {"member": "W", "r²SCAN": -0.01, "PBEsol": -0.02, "RPBE": -0.03, "optB86b-vdW": -0.02}, {"member": "Re", "r²SCAN": -0.01, "PBEsol": -0.06, "RPBE": -0.06, "optB86b-vdW": -0.04}, {"member": "Os", "r²SCAN": 0.03, "PBEsol": -0.03, "RPBE": -0.03, "optB86b-vdW": -0.02}, {"member": "Ir", "r²SCAN": 0.04, "PBEsol": -0.01, "RPBE": -0.01, "optB86b-vdW": 0.0}, {"member": "Pt", "r²SCAN": 0.0, "PBEsol": -0.02, "RPBE": -0.02, "optB86b-vdW": -0.01}, {"member": "Au", "r²SCAN": 0.0, "PBEsol": -0.01, "RPBE": 0.0, "optB86b-vdW": -0.01}, {"member": "Bi", "note": "Its own record lists a doubt.", "r²SCAN": 0.7, "PBEsol": 0.63, "RPBE": 0.62, "optB86b-vdW": 0.62}]}]}